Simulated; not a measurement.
{"formula": "CaLaCuTeSe2", "space_group": "Cmcm", "property": "refractive index and optical absorption", "method": {"name": "r²SCAN+rVV10 by independent particles, moved to HSE06's gap, without excitons, local fields, phonons or spin–orbit coupling", "program": "dft", "known_error": "In our tests on 54 crystals with direct gaps over 1.2 eV, it missed the refractive index measured below the gap by 3% on average, while Abbe numbers were about a quarter too high, and absorption near the edge was often only half the measured."}, "notes": ["If p, d or f levels of Te form a band edge, spin–orbit coupling mixes them, which can brighten a weak or forbidden transition, though not one that parity forbids, and can shrink the spread between polarisations. r²SCAN+rVV10 misplaces the f levels of La, so the transitions from or to them are unreliable.", "The onsets share the error of HSE06's gap. In our tests on 80 compounds of Cu or Ag, HSE06 missed the measured gap by 0.35 eV on average, and was usually too narrow.", "Coordinates of k are in the reciprocal axes of the conventional cell.", "The remaining notes are on the crystal's structure and ground state.", "r²SCAN+rVV10 puts Cu's and Ag's filled d levels too high, so such a compound's gap is typically 0.6 to 1.1 eV too narrow, and can close."], "caution": "Some of these results are doubtful; see the notes after them.", "values": {"refractive_index_at_long_wavelengths": 2.66, "electronic_permittivity": 7.1, "refractive_index_at_589_nm": 2.99, "refractive_index_at_589_nm_by_polarisation": {"along a": 2.97, "along b": 2.98, "along c": 3.01}, "birefringence_at_long_wavelengths": 0.064, "birefringence_at_589_nm": 0.041, "abbe_number": null, "onset_of_direct_absorption_at_1_per_μm_eV": 2.31, "onset_above_band_gap_eV": 0.72, "onset_of_direct_absorption_at_10_per_μm_eV": 3.13, "direct_absorption_at_589_nm_per_μm": 0.37, "efficiency_of_an_ideal_solar_cell_0.5_μm_thick_by_direct_absorption_percent": 13.2}, "structure": {"cell": {"a": 4.146, "b": 13.532, "c": 11.687}, "sites": [["Ca", "4c", 0, 0.2209, 0.25], ["La", "4a", 0, 0, 0], ["Cu", "4c", 0, 0.5241, 0.25], ["Te", "4c", 0, 0.9028, 0.25], ["Se", "8f", 0, 0.361, 0.5882]], "relaxed_in": "r²SCAN+rVV10", "starting_structure": "a calculated one from the Open Quantum Materials Database"}, "ground_state": {"method": "r²SCAN+rVV10", "program": "dft", "energy_above_hull_meV_per_atom": 93, "magnetic_order": "none"}, "notes_on_the_results": {"notes": ["Every transition is moved up by 0.43 eV, which makes the least direct gap 1.60 eV, as in HSE06. That is also its band gap.", "The transition across r²SCAN+rVV10's least direct gap, at the zone-boundary point k = (0, 1, 0), is weak: its Kane energy 2|p|²/m is 0.03 eV, as a mean over polarisations (0.10 along a, 0.00 along b and 0.00 along c). The first transition at that point whose mean Kane energy is 1 eV or more lies 1.52 eV higher.", "Direct absorption that is under 1 per μm, but can still matter in a thick piece, begins at the least direct gap of 1.60 eV.", "Some polarisation reaches 1 per μm at 2.20 eV, and at 2.78 eV all of them do, a spread of 0.58 eV. By axis, it is first reached at 2.78 eV along a, 2.20 eV along b and 2.45 eV along c.", "Up to 9 eV, the mean ε₂, smoothed by 0.1 eV, has peaks of 11 at 3.6 eV, 9.4 at 5.8 eV and 7.9 at 6.8 eV.", "Light of 589 nm lies above the direct gap, so the index there is the real part of a complex one, which we haven't tested and which can change fast with the wavelength. The mean index rises by 0.2562 from 656 to 486 nm, for an Abbe number of 7.8, which doesn't count, since the crystal absorbs at or near those wavelengths.", "Sunlight (AM1.5G) offers 25.6 mA/cm² above the band gap of 1.60 eV, of which a film 500 nm thick on a mirror, with no reflection at its front, absorbs 11.2. With only the radiative loss of a perfect absorber with that gap, a film's efficiency would be 13.2%.", "Spin–orbit coupling, which is left out, narrows the least direct gap by 0.08 eV, and may move the onsets by as much."]}, "run_times": {"this_property": ["HSE06 single point with band energies (12 atoms, 81 k-points, bands at 3 k-points): 35 s on 16 vCPUs (AMD EPYC).", "r²SCAN+rVV10 single point with independent-particle optics (12 atoms, 81 k-points, 181 bands, k·p interpolation between the k-points): 2.4 min on 4 vCPUs (AMD EPYC).", "r²SCAN+rVV10 single point with independent-particle optics (12 atoms, 81 k-points, 1 k-point for the optics, 53 empty bands): 49 s on 4 vCPUs (AMD EPYC).", "Together these used 22 vCPU-minutes."]}}